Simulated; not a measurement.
{"series": "Knocking Ge, kicked with any ligands of its own, off bare Ge(100), with buckled dimers (p(2×2)), along the normal, after a modification (added Cl)", "what_changes": "the coverage, and with it the site", "about": "These values are gathered from the members' own records, and the series may have further members that aren't given here. A pair of members is compared in the methods that have both. The methods disagree on it if two put it in opposite orders, each by more than any stated margin, and it's otherwise too close to tell if one is within that margin. Signs are counted likewise. A percentage is null where the mean size is within the margin. Agreement between methods doesn't show that they're right.", "quantities": [{"quantity": "the least kick that takes it off, in eV", "methods_and_checks": ["Molecular dynamics in r²SCAN in VASP, on few k-points, with each threshold found to within 3%. Where surfaces are compared, each has one site, chosen for its few bonds to the host, and beside a foreign atom if any is. It needn't be the easiest site. A group's atoms all get the same velocity, and the threshold for a recoil of just one of them could be quite different. A sample was searched again in other functionals. Three thresholds in r²SCAN were checked against electron-beam damage. A threshold's largest part is the energy to free an atom, which was checked by 24 elements' cohesive energies, without zero-point or spin–orbit terms. In r²SCAN those are a mean of 0.36 eV (6%) off, and the differences between elements 0.51 eV (25%), of which 94% have the right sign. The three thresholds meet the marks that were set beforehand, but those differences miss theirs, of 20%, so a comparison between elemental solids is rough."], "members": [{"member": "none: Ge from atom 49, with 3 bonds to Ge", "note": "After a weaker kick it comes back while moving fast sideways, and might then bounce off.", "r²SCAN": 6.54}, {"member": "4 in the cell, or 3.1 per nm²: GeCl from atom 60, with 3 bonds to Ge", "note": "After a weaker kick it comes back while moving fast sideways, and might then bounce off.", "r²SCAN": 5.94}, {"member": "8 in the cell, or 6.3 per nm²: GeCl from atom 66, with 3 bonds to Ge", "r²SCAN": 6.34}, {"member": "12 in the cell, or 9.4 per nm²: GeCl₃ from atom 65, with 1 bond to Ge", "note": "Its own record lists doubts.", "r²SCAN": 2.66}, {"member": "16 in the cell, or 12.5 per nm²: GeCl₂ from atom 72, with 2 bonds to Ge", "note": "Its own record lists doubts.", "r²SCAN": 3.22}]}, {"quantity": "the frozen removal energy, in eV", "methods_and_checks": ["In VASP, on few k-points. The energy to take the kicked atoms far away with every atom frozen, theirs and the slab's, as single points on the r²SCAN structure. The slab and the free atoms are each neutral, and each the lowest that a few starting spins led to. The other methods start from r²SCAN's electronic states, and only rVV10 has long-range dispersion. Nothing relaxes, so it's more than a desorption energy. It can't be measured."], "members": [{"member": "none: Ge from atom 49, with 3 bonds to Ge", "r²SCAN": 5.15, "r²SCAN+rVV10": 5.29, "PBEsol": 5.23, "RPBE": 4.39, "HSE06": 5.24}, {"member": "4 in the cell, or 3.1 per nm²: GeCl from atom 60, with 3 bonds to Ge", "r²SCAN": 4.7, "r²SCAN+rVV10": 4.94, "PBEsol": 4.58, "RPBE": 3.65, "HSE06": 4.84}, {"member": "8 in the cell, or 6.3 per nm²: GeCl from atom 66, with 3 bonds to Ge", "r²SCAN": 4.82, "r²SCAN+rVV10": 5.09, "PBEsol": 4.69, "RPBE": 3.73, "HSE06": 4.87}, {"member": "12 in the cell, or 9.4 per nm²: GeCl₃ from atom 65, with 1 bond to Ge", "note": "Its own record lists doubts.", "r²SCAN": 2.15, "r²SCAN+rVV10": 2.54, "PBEsol": 2.14, "RPBE": 1.34, "HSE06": 1.99}, {"member": "16 in the cell, or 12.5 per nm²: GeCl₂ from atom 72, with 2 bonds to Ge", "note": "Its own record lists doubts.", "r²SCAN": 2.28, "r²SCAN+rVV10": 2.62, "PBEsol": 2.15, "RPBE": 1.3, "HSE06": 2.19}], "agreement": {"margin": 0.1, "all methods": {"on_each_member's_sign": {"agree": 5, "disagree": 0}, "on_each_pair's_order": {"agree": 8, "disagree": 0, "too_close_to_tell": 2}}, "r²SCAN+rVV10 against r²SCAN": {"on_each_member's_sign": {"agree": 5, "disagree": 0}, "on_each_pair's_order": {"agree": 9, "disagree": 0, "too_close_to_tell": 1}, "mean_difference": 0.276, "mean_absolute_difference_as_percent_of_the_mean_size": 7.2, "mean_absolute_difference_in_changes_between_members_as_percent_of_their_mean_size": 7.0}, "PBEsol against r²SCAN": {"on_each_member's_sign": {"agree": 5, "disagree": 0}, "on_each_pair's_order": {"agree": 9, "disagree": 0, "too_close_to_tell": 1}, "mean_difference": -0.062, "mean_absolute_difference_as_percent_of_the_mean_size": 2.5, "mean_absolute_difference_in_changes_between_members_as_percent_of_their_mean_size": 6.3}, "RPBE against r²SCAN": {"on_each_member's_sign": {"agree": 5, "disagree": 0}, "on_each_pair's_order": {"agree": 8, "disagree": 0, "too_close_to_tell": 2}, "mean_difference": -0.938, "mean_absolute_difference_as_percent_of_the_mean_size": 24.6, "mean_absolute_difference_in_changes_between_members_as_percent_of_their_mean_size": 10.5}, "HSE06 against r²SCAN": {"on_each_member's_sign": {"agree": 5, "disagree": 0}, "on_each_pair's_order": {"agree": 9, "disagree": 0, "too_close_to_tell": 1}, "mean_difference": 0.006, "mean_absolute_difference_as_percent_of_the_mean_size": 2.8, "mean_absolute_difference_in_changes_between_members_as_percent_of_their_mean_size": 9.1}}}]}